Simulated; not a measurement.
{"formula": "C4H9Cl3Sn", "space_group": "P2_1/m", "property": "effective masses", "method": {"name": "r²SCAN+rVV10 without spin–orbit coupling or phonons, as the bare bands' conductivity masses, averaged over each edge's carriers at 300 K", "program": "The DFT code and BoltzTraP2 26.3.1", "known_error": "We have no test on crystals of molecules, whose masses depend strongly on the functional, and whose real carriers often hop as small polarons."}, "notes": ["A carrier's mass is the harmonic mean over directions.", "The distance to the next band is the least at one k-point, among the states within 0.1 eV of the edge.", "Values are capped at 50 mₑ. A heavier mass is only rough, and the interpolation's noise can make it far too light.", "Coordinates of k are in the reciprocal axes of the conventional cell.", "The remaining notes are on the crystal's structure and ground state.", "In a crystal of molecules, the gap in r²SCAN+rVV10 was typically 35 to 45% narrower than by G₀W₀ in our tests."], "values": {"electron_mass_mₑ": 1.7, "electron_masses_by_direction_mₑ": {"at 5° from [10−1]": 1.2, "along b": 1.5, "at 19° from [101]": 4.1}, "electron_density_of_states_mass_mₑ": 2.3, "effective_density_of_conduction_states_at_300_K_per_cm3": 8.9e+19, "conduction_bottom_at": "zone-boundary point k = (0, 0, 0.5)", "distance_to_the_next_conduction_band_eV": 0.15, "hole_mass_mₑ": 2.2, "hole_masses_by_direction_mₑ": {"along c": 0.79, "along b": 10, "normal to the bc plane": "over 50"}, "hole_density_of_states_mass_mₑ": 7.4, "effective_density_of_valence_states_at_300_K_per_cm3": 5.1e+20, "valence_top_at": "near k = (0.18, 0, −0.51)", "distance_to_the_next_valence_band_eV": 0.0}, "structure": {"cell": {"a": 6.172, "b": 9.932, "c": 7.676, "beta": 112.59}, "sites": [["Sn", "2e", 0.0711, 0.25, 0.0025], ["C", "2e", 0.0451, 0.25, 0.7062], ["C", "2e", 0.7859, 0.25, 0.5802], ["C", "4f", 0.171, 0.1235, 0.6845], ["H", "2e", 0.772, 0.25, 0.4335], ["H", "4f", 0.0873, 0.0314, 0.7048], ["H", "4f", 0.1659, 0.1229, 0.54], ["H", "4f", 0.305, 0.6605, 0.4006], ["H", "4f", 0.3548, 0.1221, 0.7806], ["Cl", "2e", 0.7325, 0.25, 0.0727], ["Cl", "4f", 0.2821, 0.0679, 0.1893]], "relaxed_in": "r²SCAN+rVV10", "starting_structure": "a measured one from the Crystallography Open Database"}, "ground_state": {"method": "r²SCAN+rVV10", "program": "dft", "energy_above_hull_meV_per_atom": 38, "magnetic_order": "none"}, "notes_on_the_results": {"notes": ["The valence band comes within 0.02 eV of its top at the zone-boundary point k = (0, 0, 0.5) too.", "Holes, whose edge lies at a point near k = (0.18, 0, −0.51): 0.79 mₑ along c, 10.0 along b and 92 normal to the bc plane, with a harmonic mean of 2.19. Their band comes within 0.02 eV of that edge at the zone-boundary point k = (0, 0, 0.5), where the gap counts as direct. Their density-of-states mass, with all bands and valleys, is 7.42 mₑ. At the edge's own wavevector, the next band lies 0.11 eV lower. Among the states within 0.1 eV of the edge, that vertical distance falls to zero.", "The remaining notes are on the crystal's structure and ground state.", "Its volume ends 5% smaller than in the measured structure from which it began. The calculation leaves out thermal and zero-point expansion."]}, "run_times": {"this_property": ["r²SCAN+rVV10 single point with band energies, 6 runs (34 atoms, 24 k-points): from 6 s (bands at 50 k-points) to 26 s (bands at 262 k-points) on 16 vCPUs, summing to 87 s.", "BoltzTraP2, band interpolation and Boltzmann transport (34 atoms, 4 bands, 518 irreducible k-points): 5 s on 4 vCPUs (Intel Xeon).", "Together these used 24 vCPU-minutes."]}}